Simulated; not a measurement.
{"formula": "MgMnIn4Se8", "space_group": "R3m", "property": "surface energy and work function", "of": {"face": "(0 0 0 1)", "terminations": ["2.5 Se (out of 4 Se), with 3 In at 1.60 Å beneath it as cut", "1.5 Se (out of 4 Se), with In at 0.70 Å beneath it as cut"]}, "method": {"name": "r²SCAN+rVV10 on a slab", "program": "dft", "known_error": "In our r²SCAN tests on four faces of Fe and Ni, work functions were 0.25 to 1.0 eV too low, and Fe's mean surface energy matched measurement; other magnets' are untested."}, "notes": ["The slab was started in the crystal's magnetic order, and no other was tried at the face.", "The surface stress is rough: in our test on one face of a metal, it went from 0.8 to 1.9 N/m with the mesh and the thickness.", "The moments are sizes, for each element's outermost atoms, however deep those lie. Each is within a sphere whose radius is about 0.4 of its atom's shortest bond, so a change in that bond at the face changes the value by that alone.", "The cut shares one plane's atoms unevenly between the two sides, and a face that ends in a whole plane can have very different values.", "The cut breaks 8.1 In–Se (2.61 to 2.77 Å), 2.7 Mn–Se (2.71 Å) and 1.8 Mg–Se (2.60 Å) bonds per nm², for the two new faces together.", "The slab's two sides differ, so its energy and stress are their means, and any pair of numbers is in the order of the terminations.", "The slab is bare and stoichiometric. A learned potential (PET-OMat) chose its cut and starting positions, from which r²SCAN+rVV10 relaxed it, with its middle held. A reconstruction may have been missed, and no other thickness was tried.", "The remaining notes are on the crystal's structure and ground state.", "r²SCAN+rVV10 can give a metal moments that are too large, or that the real one lacks, and can choose the wrong order."], "caution": "Some of these results are doubtful; see the notes after them.", "structure": {"cell": {"a": 7.992, "c": 19.365}, "sites": [["Mg", "3a", 0, 0, 0], ["Mn", "3a", 0, 0, 0.3754], ["In", "3a", 0, 0, 0.7613], ["In", "9b", 0.1622, 0.8378, 0.2149], ["Se", "3a", 0, 0, 0.1343], ["Se", "3a", 0, 0, 0.6241], ["Se", "9b", 0.1516, 0.8484, 0.4642], ["Se", "9b", 0.1771, 0.8229, 0.9624]], "relaxed_in": "r²SCAN+rVV10", "starting_structure": "a calculated one from the Alexandria database", "slab": {"atoms": 56, "thickness_A": 12.9, "surface_cell": {"a": 7.99, "b": 13.84, "gamma": 90.0}}}, "values": {"mean_surface_energy_J_per_m2": 0.76, "work_function_eV": [4.7, 5.77], "mean_tensile_surface_stress_averaged_over_directions_N_per_m": 0.2, "outer_atoms_move_out_from_slab_middle_A": [{"Se": {"least": -0.14, "greatest": 0.29}}, {"Se": {"least": 0.27, "greatest": 0.47}}], "moment_within_spheres_of_topmost_atoms_μB": [{"Mn": 4.43}, {"Mn": 4.15}], "their_moment_within_spheres_in_the_crystal_μB": [{"Mn": 4.37}, {"Mn": 4.37}]}, "ground_state": {"method": "r²SCAN+rVV10", "program": "dft", "energy_above_hull_meV_per_atom": 15, "magnetic_order": "antiferromagnetic"}, "notes_on_the_results": {"notes": ["Relaxing forms new Se–Se bonds of 2.40 Å.", "It moves In atoms by up to 2.7 Å, so the values are of a face that has rearranged, and may no longer end as it was cut.", "The slab has a gap of 0.17 eV, at whose middle the Fermi level is taken.", "Another cut of this face gives 0.62 J/m², as the mean of its two sides.", "The remaining notes are on the crystal's structure and ground state.", "The ground state's bands, in r²SCAN+rVV10, touch or overlap only slightly, and that functional can close a real gap."]}, "run_times": {"this_property": ["The learned potential PET-OMat, first guess at the structure, which DFT may not use (28 atoms): 9 s on 4 vCPUs (AMD EPYC).", "The learned potential PET-OMat, screening and relaxations of candidate slabs, 3 runs (at most 96 atoms): from 1.8 min (1 face) to 2.7 min (7 faces) on 16 vCPUs (AMD EPYC), summing to 6.8 min.", "r²SCAN+rVV10 relaxation in a fixed cell, 6 runs (spin-polarised, cell with vacuum): from 69 s (28 atoms, 25 k-points, 5 steps) to 22 min (56 atoms, 15 k-points, 13 steps) on 16 vCPUs, summing to 59 min.", "r²SCAN+rVV10 single point, 10 runs (spin-polarised): from 3.0 min (28 atoms, 308 k-points) to 20 min (56 atoms, 168 k-points) on 16 vCPUs, summing to 68 min.", "r²SCAN+rVV10 single point with band energies, 2 runs (56 atoms, 28 k-points, bands at 14 k-points, spin-polarised, cell with vacuum): 5.6 to 11 min each on 16 vCPUs.", "Together these used 40 vCPU-hours.", "These runs were for 6 cuts of its faces together."]}}